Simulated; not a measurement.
{"formula": "CaLa3Co", "space_group": "Pm-3m", "property": "Bader charges", "method": {"name": "r²SCAN, with Bader's analysis of the density", "program": "our DFT code", "known_error": "In our tests on over 100 crystals, our DFT code's and VASP's mean charges of an element differed by 0.01 e in the median, and by about 0.3 e at most, in perchlorates, where our DFT code's match a calculation with all the electrons."}, "notes": ["A Bader charge is not an oxidation state: in a salt it's usually smaller, and in an alloy it also counts how the atoms share the space.", "Our own script averages the atoms' charges, and gives any maximum of the density on a bond between two like atoms of a non-metal or metalloid to those atoms.", "Electrons between the atoms, as in an electride, count as an atom's unless the density has a maximum there.", "The remaining notes are on the crystal's structure and ground state.", "r²SCAN puts the magnetic metals Cr, Fe and Co too low in energy beside many of their compounds, so one that has been made can seem unstable, most of all where that element is among its competing phases.", "r²SCAN can give a metal moments that are too large, or that the real one lacks, and can choose the wrong order."], "structure": {"cell": {"a": 5.589}, "sites": [["Ca", "1a", 0, 0, 0], ["La", "3c", 0, 0.5, 0.5], ["Co", "1b", 0.5, 0.5, 0.5]], "relaxed_in": "r²SCAN", "starting_structure": "a calculated one from the Alexandria database"}, "values": {"mean_charges_e": {"Ca": 0.56, "La": 0.4, "Co": -1.76}, "mean_basin_volumes_Å3": {"Ca": 29.4, "La": 38.8, "Co": 28.8}}, "ground_state": {"method": "r²SCAN", "program": "our DFT code", "energy_above_hull_meV_per_atom": 73, "magnetic_order": "antiferromagnetic"}, "run_times": {"this_property": ["Our DFT code, r²SCAN single point with Bader charges, 2 runs (10 atoms, 7×7×7 k-mesh, spin-polarised): 40 to 58 s each on 4 vCPUs (AMD EPYC)."]}}